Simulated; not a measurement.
{"title": "On chlorinated monoclinic HfO₂(-111), with 9.2 Cl per nm², one Hf atom takes 2 I in exchange for the surface's halide", "sort": "ligand exchange", "process": "A model of a step in thermal atomic layer etching. Materials and reagents are varied systematically, so this pair needn't be a known or workable etch.", "surface": "chlorinated monoclinic HfO₂(-111), with 9.2 Cl per nm². The reacting atom is one of the top Hf atoms, chosen for its bonds to Cl. As prepared it has 4 O and 3 Cl as neighbours, of which no Cl is terminal. But the starting surface here is a rebuilt form that a search found, 0.76 eV below the prepared one in r²SCAN+rVV10, in which the Hf atom has already come out onto the surface, 3.2 Å from its site, and has 5 Cl and 1 O as neighbours. Some O and Cl have also changed sites.", "notation": "Each energy is that of its equation's right side less the left, so it's negative where energy is released. What isn't in square brackets is a gas.", "series": [{"series": "On chlorides, heavier halides and chlorinated surfaces, a metal atom takes 2 I in exchange for the surface's halide", "what_changes": "the surface", "here": "chlorinated monoclinic HfO₂(-111), with 9.2 Cl per nm²"}, {"series": "On surfaces of HfO₂ that end in a halide, a metal atom takes 2 I in exchange for the surface's halide", "what_changes": "the face or the site", "here": "chlorinated monoclinic HfO₂(-111), with 9.2 Cl per nm²"}, {"series": "On chlorinated monoclinic HfO₂(-111), with 9.2 Cl per nm², one Hf atom takes 2 of an anionic ligand in exchange for the surface's halide", "what_changes": "the ligand", "here": "I"}, {"series": "On chlorinated monoclinic HfO₂(-111), with 9.2 Cl per nm², one Hf atom takes one I after another", "what_changes": "their number", "here": 2}], "method": {"slab": "The slab was cut from the bulk crystal, with 3 trilayers, of which the lowest is held. Some of the top layer's O were each exchanged for two Cl, at places that were sought with the learned potential PET-MAD and ranked in r²SCAN+rVV10. Its back has the same ending, which is held too. For this record DFT relaxed all but the 42 held atoms of the slab's 120 (Hf₃₆O₆₀Cl₂₄), in a periodic cell of 11.87 by 12.09 Å at 114° (1.31 nm²) that is 30 Å high.", "dft": "Plane-wave PAW DFT in our DFT code, with a cutoff of 570 eV (around which the plane waves fade out), the Γ point alone, Gaussian smearing of 0.02 eV and a dipole correction. Each gas is one molecule in a box, at the same cutoff. Structures were converged on r²SCAN+rVV10's own forces, to 0.03 eV/Å unless a doubt says otherwise, by our optimiser, in which a learned potential only chooses the next point. Each energy is then a single point with a search for lower electronic states, magnetic ones included. The values in HSE06-D3(BJ), rev-vdW-DF2, RPBE and ωB97M-V are such single points on r²SCAN+rVV10's structures, and not those methods' own minima or saddles. RPBE has no dispersion term, so can put a state that dispersion binds, as it does a large adsorbed molecule, far too high.", "search": "Each changed surface was searched with the potential PET-MAD-S 1.6, learned from r²SCAN without spin, with D3(BJ) added, in 288 to 528 relaxations from random starts, short hot dynamics, ligands placed anew and hops of anions. Only forms in which every ligand is whole and bonded to the reacting atom, and no other metal atom has moved by over 1.6 Å, were counted. Those counts include a deeper search, from new starts and with more moves of anions, for the starting surface, the surface with 1 I on its Hf atom and 1 Cl fewer, the surface with 2 I on its Hf atom and 2 Cl fewer and the surface without its Hf atom and 4 Cl. The prepared surface stays the start unless DFT puts another form over 0.1 eV lower. The vacancy was also searched without the limit on moves, which gained 0.1 eV at most. More starts were then made from these states' forms and their relatives' (with other ligands, or more or fewer, on this slab or a like one), and most were first relaxed and ranked with a second learned potential. Such a start led DFT to the given form of [the starting surface], [the surface with 1 I on its Hf atom and 1 Cl fewer] and [the surface with 2 I on its Hf atom and 2 Cl fewer]. This record's counts and times leave out that ranking, and the starts that weren't kept. Molecules' shapes and spins were searched with the learned potential OrbMol-v2. DFT relaxed the lowest one or few of each, and its own lowest is given. A lower form may exist."}, "known_errors": ["This sort missed our check against the temperatures at which chlorosilanes and TiCl₄ begin to etch fluoride powders, which tests only an order. Over 17 cases, the energy of an atom's whole removal from one flat face in r²SCAN+rVV10 put 28 of 38 like pairs (74%) in the measured order, where the mark was 75% and chance gives 50%. Those cases rest on seven slabs, and no other ligand or sort of surface was tested.", "A search with twice the effort and another seed led DFT to a form of one of the changed surfaces over 0.1 eV lower in 11 of 46 repeated cases (by up to 1.33 eV). Those repeats were made without any deeper search. On halides, slabs with 1.5 to 2.1 times the atoms changed 12 cases' energies by 0.076 eV on average (2.1% of their mean size), and by at most 0.22. VASP, on the same structures and where it found the same total moments, changed 26 cases' energies by 0.035 eV on average (1.3% of their mean size), and by at most 0.18. A finer k-mesh changed 24 cases' energies by 0.007 eV on average (0.2% of their mean size), and by at most 0.08.", "With two or more ligands on the atom, one search alone can miss a far lower form. ", "Molecules and crystals passed our check of the changes between like cases, against measured or tabulated enthalpies, which include the vibrations that these energies lack. r²SCAN+rVV10's mean errors, with their shares of the enthalpies' mean size, were 0.17 eV (5%) for 19 sublimations of halides, 0.10 eV (9%) for 13 gaseous dimers and adducts, 0.31 eV (33%) for 9 gas reactions that each exchange two to four F for Cl (half of it from InF₃ alone) and 0.33 eV (35%) for 4 reactions that form gaseous acetylacetonates. In the first two groups its values mostly lie above the enthalpies. On r²SCAN+rVV10's structures the four shares were 4, 8, 50 and 52% in HSE06-D3(BJ); 11, 10, 39 and 46% in rev-vdW-DF2; 43, 42, 41 and 53% in RPBE; 4, 5, 35 and 24% in ωB97M-V.", "Energies are electronic ones, extrapolated to no smearing, with no zero-point, thermal or entropy terms and no spin–orbit coupling. They hold for this slab and coverage, and the slab's size wasn't varied for this case.", "These are differences between minima. No barrier was calculated, nor any decomposition of the ligands, and each gas is the one written molecule, though some would condense or form larger ones."], "doubts": ["Its Cl are crowded, as close as about 3 Å, so taking one off also releases strain."], "values": [{"quantity": "energy to take up the last ligand from its acid", "definition": "[the surface with 1 I on its Hf atom and 1 Cl fewer] + HI → [the surface with 2 I on its Hf atom and 2 Cl fewer] + HCl", "eV": {"r²SCAN+rVV10": 0.21, "HSE06-D3(BJ)": 0.02, "rev-vdW-DF2": 0.22, "RPBE": 0.32, "ωB97M-V": 0.16}, "agreement": "The 4 methods with dispersion agree on the sign, and span 0.20 eV, or 95% of r²SCAN+rVV10's value. RPBE, without dispersion, has the same sign as r²SCAN+rVV10."}, {"quantity": "energy for the atom to leave with its ligands", "definition": "[the surface with 2 I on its Hf atom and 2 Cl fewer] → [the surface without its Hf atom and 4 Cl] + HfCl₂I₂", "eV": {"r²SCAN+rVV10": 2.2, "HSE06-D3(BJ)": 2.66, "rev-vdW-DF2": 1.78, "ωB97M-V": 2.52}}, {"quantity": "energy for the atom to leave as its plain halide", "definition": "[the starting surface] → [the surface without its Hf atom and 4 Cl] + HfCl₄", "eV": {"r²SCAN+rVV10": 2.27, "HSE06-D3(BJ)": 2.53, "rev-vdW-DF2": 1.85, "RPBE": 0.02, "ωB97M-V": 2.51}, "agreement": "The 4 methods with dispersion agree on the sign, and span 0.68 eV, or 30% of r²SCAN+rVV10's value."}, {"quantity": "energy of the whole removal from this site", "definition": "[the starting surface] + 2 HI → [the surface without its Hf atom and 4 Cl] + HfCl₂I₂ + 2 HCl", "eV": {"r²SCAN+rVV10": 2.55, "HSE06-D3(BJ)": 2.7, "rev-vdW-DF2": 2.15, "ωB97M-V": 2.82}}], "notes": ["Around the vacancy, 1 of the surface's own O has changed site. That state's energy includes this, on which the methods can differ much."], "states": {"about": "All of these are r²SCAN+rVV10's, unless a key names another method. An atom's number is its place in the cell, and a bonded neighbour is any atom within about 1.3 times the sum of the covalent radii. A slab's gap and edges are those of the whole thin slab at its k-points, surface states and underside included, so they aren't the material's own. Where a molecule has no bound empty level, its LUMO is a state of its box. The dipole is the whole cell's, and is positive where its positive end is on top. Numbers differ from state to state. Positions are those of the reacting atom, its ligands and their bonded neighbours, or of the atoms around a vacancy, with the vacuum along +z.", "each": [{"state": "the starting surface", "formula": "Hf₃₆O₆₀Cl₂₄", "other_starts_relaxed_by_dft_lie_higher_by_eV": [0.72, 0.72, 0.75, 0.76], "bonded_neighbours_Å": {"Hf107": "O104 2.06, Cl109 2.29, Cl110 2.34, Cl120 2.50, Cl114 2.52, Cl116 2.86"}, "bonds_that_tie_it_to_the_surface_Å": {"Hf107": [2.06, 2.5, 2.52, 2.86]}, "bader_charges_e": {"Hf107": 2.5}, "gap_eV": {"r²SCAN+rVV10": 3.55, "HSE06-D3(BJ)": 4.51}, "band_edges_from_the_vacuum_eV": {"r²SCAN+rVV10": {"highest_filled": -7.9, "lowest_empty": -4.36}, "HSE06-D3(BJ)": {"highest_filled": -8.5, "lowest_empty": -4.0}}, "dipole_e_Å": -0.1, "positions_Å": "O104 6.71 9.08 15.71; Hf107 6.29 8.54 17.65; Cl109 7.94 8.76 19.23; Cl110 4.61 7.65 19.00; Cl114 7.03 6.25 16.92; Cl116 3.93 8.69 16.04; Cl120 5.54 10.93 17.63"}, {"state": "the surface with 1 I on its Hf atom and 1 Cl fewer", "formula": "Hf₃₆O₆₀ICl₂₃", "other_starts_relaxed_by_dft_lie_higher_by_eV": [0.73, 0.78, 0.78, 0.89, 1.04], "bonded_neighbours_Å": {"Hf107": "O104 2.06, Cl109 2.29, Cl119 2.51, Cl113 2.52, Cl115 2.83, I120 2.73"}, "bonds_that_tie_it_to_the_surface_Å": {"Hf107": [2.06, 2.51, 2.52, 2.83]}, "ligands'_bonds_to_metal_atoms_Å": ["I: I120–Hf107 2.73"], "rise_from_its_starting_place_Å": 0.0, "bader_charges_e": {"Hf107": 2.42, "I120": -0.51}, "gap_eV": {"r²SCAN+rVV10": 2.81, "HSE06-D3(BJ)": 3.59}, "dipole_e_Å": -0.1}, {"state": "the surface with 2 I on its Hf atom and 2 Cl fewer", "formula": "Hf₃₆O₆₀I₂Cl₂₂", "other_starts_relaxed_by_dft_lie_higher_by_eV": [0.71, 0.73, 0.73, 1.19, 1.44], "bonded_neighbours_Å": {"Hf107": "O104 2.06, Cl118 2.29, Cl112 2.52, Cl114 2.87, I119 2.73, I120 2.84"}, "bonds_that_tie_it_to_the_surface_Å": {"Hf107": [2.06, 2.52, 2.87]}, "ligands'_bonds_to_metal_atoms_Å": ["I: I119–Hf107 2.73", "I: I120–Hf101 3.12, I120–Hf107 2.84"], "rise_from_its_starting_place_Å": 0.05, "bader_charges_e": {"Hf107": 2.36, "I119": -0.52, "I120": -0.54, "sum over the ligands": -1.06}, "gap_eV": {"r²SCAN+rVV10": 2.76, "HSE06-D3(BJ)": 3.51}, "band_edges_from_the_vacuum_eV": {"r²SCAN+rVV10": {"highest_filled": -7.09, "lowest_empty": -4.33}, "HSE06-D3(BJ)": {"highest_filled": -7.49, "lowest_empty": -3.97}}, "dipole_e_Å": -0.09, "positions_Å": "Hf101 5.31 10.67 14.96; O104 6.72 9.10 15.79; Hf107 6.29 8.45 17.70; Cl112 7.01 6.18 16.88; Cl114 3.95 8.67 16.04; Cl118 8.03 8.58 19.18; I119 4.41 7.33 19.32; I120 5.39 11.12 18.04"}, {"state": "HI", "formula": "HI", "bonded_neighbours_Å": {"H1": "I2 1.61"}, "bader_charges_e": {"H1": -0.06, "I2": 0.06}}, {"state": "HCl", "formula": "HCl", "bonded_neighbours_Å": {"H1": "Cl2 1.28"}, "bader_charges_e": {"H1": 0.29, "Cl2": -0.29}}, {"state": "the surface without its Hf atom and 4 Cl", "formula": "Hf₃₅O₆₀Cl₂₀", "other_starts_relaxed_by_dft_lie_higher_by_eV": [0.0, 0.34, 0.34, 0.5], "bonded_neighbours_Å": {"Cl115": "Hf94 2.48, Hf101 2.60", "O104": "Hf88 1.93, Hf101 1.98", "Hf101": "O104 1.98, O98 1.98, O77 2.00, O93 2.15, O87 2.29, Cl115 2.60", "Hf94": "O99 2.06, O85 2.11, O82 2.12, O93 2.16, O73 2.22, Cl115 2.48, Cl111 2.68", "Cl108": "Hf59 2.53, Hf89 2.55", "Cl109": "Hf95 2.54, Hf100 2.62", "Hf89": "O105 2.04, O80 2.05, O85 2.20, O83 2.25, O71 2.34, Cl114 2.38, Cl108 2.55", "Hf88": "O104 1.93, O84 2.08, O92 2.14, O79 2.20, O72 2.24, O87 2.26, Cl113 2.69"}, "gap_eV": {"r²SCAN+rVV10": 3.48, "HSE06-D3(BJ)": 4.45}, "dipole_e_Å": 0.34, "positions_Å": "Hf88 2.24 9.04 14.48; Hf89 7.80 5.41 14.71; Hf94 8.46 9.37 14.71; Hf101 5.12 10.62 14.81; O104 3.85 9.27 15.52; Cl108 5.81 6.82 13.96; Cl109 3.71 5.14 16.27; Cl115 6.57 9.03 16.29"}, {"state": "HfCl₂I₂", "formula": "HfI₂Cl₂", "bonded_neighbours_Å": {"Hf1": "Cl2 2.30, Cl3 2.30, I4 2.67, I5 2.67"}, "bader_charges_e": {"Hf1": 2.2, "Cl2": -0.59, "Cl3": -0.59, "I4": -0.51, "I5": -0.51}, "homo_lumo_gap_eV": {"r²SCAN+rVV10": 4.24, "HSE06-D3(BJ)": 4.91}, "positions_Å": "Hf1 8.40 8.58 7.97; Cl2 6.51 8.85 6.69; Cl3 8.75 10.49 9.19; I4 10.49 8.14 6.38; I5 8.06 6.51 9.62"}, {"state": "HfCl₄", "formula": "HfCl₄", "bonded_neighbours_Å": {"Hf1": "Cl5 2.30, Cl4 2.30, Cl2 2.30, Cl3 2.30"}, "bader_charges_e": {"Hf1": 2.39, "Cl5": -0.6}}]}, "run_times": ["r²SCAN+rVV10 relaxation in our DFT code, with the learned potential PET-MAD choosing the steps, 29 runs (115 to 120 atoms): 49 to 184 s each on 16 vCPUs (AMD EPYC, AMD EPYC 9755, Intel Xeon).", "r²SCAN+rVV10 single point in our DFT code, with a search for lower electronic states, 29 runs (115 to 120 atoms): 109 to 484 s each on 16 vCPUs (AMD EPYC, AMD EPYC 9755, Intel Xeon).", "search for low forms with the learned potential PET-MAD and D3(BJ), 6 runs (115 to 120 atoms): 845 to 2,936 s each on 16 vCPUs (AMD EPYC, Intel Xeon).", "search for low forms with the learned potential PET-MAD and D3(BJ), 3 runs (115 to 120 atoms): 1,703 to 2,134 s each on 32 vCPUs (AMD EPYC, Intel Xeon).", "rev-vdW-DF2 single point in our DFT code, with a search for lower electronic states, 5 runs (115 to 120 atoms): 59 to 175 s each on 16 vCPUs (AMD EPYC, AMD EPYC 9755).", "RPBE single point in our DFT code, with a search for lower electronic states, 5 runs (115 to 120 atoms): 42 to 152 s each on 16 vCPUs (AMD EPYC, AMD EPYC 9755).", "HSE06-D3(BJ) single point in our DFT code, with a search for lower electronic states, 3 runs (120 atoms): 22 to 23 s each on one H100.", "ωB97M-V single point in our DFT code, with a search for lower electronic states, 3 runs (120 atoms): 66 to 77 s each on one H100.", "search for a molecule's low forms with the learned potential OrbMol-v2, 4 runs (2 to 5 atoms): 9 to 11 s each on 8 vCPUs (AMD EPYC, Intel Xeon).", "r²SCAN+rVV10 relaxation of a molecule in our DFT code, with the learned potential OrbMol-v2 choosing the steps, 4 runs (2 to 5 atoms): 12 to 27 s each on 16 vCPUs (AMD EPYC, Intel Xeon).", "r²SCAN+rVV10 single point of a molecule in our DFT code, with a search for lower electronic states, 4 runs (2 to 5 atoms): 37 to 137 s each on 8 vCPUs (AMD EPYC, Intel Xeon).", "rev-vdW-DF2 single point of a molecule in our DFT code, with a search for lower electronic states, 4 runs (2 to 5 atoms): 21 to 82 s each on 8 vCPUs (AMD EPYC, Intel Xeon).", "RPBE single point of a molecule in our DFT code, with a search for lower electronic states, 4 runs (2 to 5 atoms): 9 to 59 s each on 8 vCPUs (AMD EPYC, Intel Xeon).", "HSE06-D3(BJ) single point of a molecule in our DFT code, with a search for lower electronic states, 2 runs (2 atoms): 17 to 23 s each on 8 vCPUs (AMD EPYC).", "ωB97M-V single point of a molecule in our DFT code, with a search for lower electronic states, 2 runs (2 atoms): 60 to 90 s each on 8 vCPUs (AMD EPYC).", "HSE06-D3(BJ) single point in our DFT code, with a search for lower electronic states (115 atoms): 23 s on one H200.", "ωB97M-V single point in our DFT code, with a search for lower electronic states (115 atoms): 60 s on one H200.", "HSE06-D3(BJ) single point of a molecule in our DFT code, with a search for lower electronic states (5 atoms): 103 s on 16 vCPUs (Intel Xeon).", "ωB97M-V single point of a molecule in our DFT code, with a search for lower electronic states (5 atoms): 123 s on 16 vCPUs (Intel Xeon).", "HSE06-D3(BJ) single point of a molecule in our DFT code, with a search for lower electronic states (5 atoms): 12 s on one H100.", "ωB97M-V single point of a molecule in our DFT code, with a search for lower electronic states (5 atoms): 16 s on one H200.", "HSE06-D3(BJ) single point in our DFT code, with a search for lower electronic states (115 atoms): 547 s on 16 vCPUs (AMD EPYC).", "ωB97M-V single point in our DFT code, with a search for lower electronic states (115 atoms): 2,744 s on 16 vCPUs (AMD EPYC)."]}